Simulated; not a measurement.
{"formula": "MgZrPt2Bi2", "space_group": "I-42d", "property": "relaxed structure and formation energy", "method": {"name": "r²SCAN", "program": "dft", "known_error": "On compounds other than oxides and halides in our tests, it missed measured formation enthalpies by 0.06 eV per atom and volumes by 1.6% on average. Its competing phases and elements may have used one too. Put on one zero, their energies agreed within 0.13 meV per atom in nine of ten, but about one magnetic run in fifty ended in another state."}, "notes": ["A learned potential took the relaxation's first steps, and DFT finished it. No distortion of lower symmetry was looked for, except any that an order of spins or orbitals brings, so the crystal may be unstable against one.", "The values with spin–orbit coupling rest on a further run, with no atom moved. All the others leave it out. In our tests on four compounds of Pb, formation energies lay 0.12 eV per atom below measured enthalpies on average without the coupling, and 0.03 below with it.", "The hull is built from a list of measured and predicted phases of these elements, in the same method. Most of those were relaxed by a learned potential and then loosely by DFT, which in a few left the potential's cell as it was.", "In our tests the cohesive energies of 22 transition metals missed by 0.4 eV per atom on average, and a compound carries its elements' errors in proportion.", "Without spin–orbit coupling, which lowers free atoms of Tl, Pb, Bi and Po, the cohesive energy is too high.", "The formation energy is relative to hcp Mg, ω-Zr (lower in r²SCAN than its usual form), fcc Pt and rhombohedral Bi.", "Our list of phases has no other structure of this formula, so none was compared."], "caution": "Some of these results are doubtful; see the notes after them.", "structure": {"cell": {"a": 6.49, "c": 13.005}, "sites": [["Mg", "4a", 0, 0, 0], ["Zr", "4b", 0, 0, 0.5], ["Pt", "8d", 0.2659, 0.25, 0.125], ["Bi", "8c", 0, 0, 0.2433]], "relaxed_in": "r²SCAN", "before_relaxation": {"source": "a calculated one from the Open Quantum Materials Database", "space_group": "I-42d", "cell": {"a": 6.525, "c": 13.082}, "sites": [["Mg", "4a", 0, 0, 0], ["Zr", "4b", 0, 0, 0.5], ["Pt", "8d", 0.2629, 0.25, 0.125], ["Bi", "8c", 0, 0, 0.2442]]}}, "values": {"formation_energy_eV_per_atom": -0.763, "energy_above_hull_meV_per_atom": 0, "cohesive_energy_eV_per_atom": 4.65, "band_gap_eV": 0.0, "states_at_fermi_level_per_eV_per_atom": 0.03, "unenhanced_sommerfeld_coefficient_mJ_per_K2_per_mol_of_atoms": 0.06, "density_g_per_cm3": 11.2, "volume_Å3_per_atom": 22.83, "magnetic_order": "none", "formation_energy_with_spin_orbit_eV_per_atom": -0.699, "band_gap_with_spin_orbit_eV": 0.0, "states_at_fermi_level_with_spin_orbit_per_eV_per_atom": 0.03, "dimensions_of_bonding": 3, "is_polar": false, "nearest_neighbours_Å": {"Zr–Pt": 2.75, "Pt–Bi": 2.81, "Mg–Pt": 2.87}, "neighbours": {"Mg": "4 Pt at 2.87 Å and 6 Bi (2 at 3.16 and 4 at 3.25 Å)", "Zr": "4 Pt at 2.75 Å and 6 Bi (4 at 3.25 and 2 at 3.34 Å)", "Pt": "2 Zr at 2.75 Å, 4 Bi (2 at 2.81 and 2 at 2.82 Å) and 2 Mg at 2.87 Å", "Bi": "4 Pt (2 at 2.81 and 2 at 2.82 Å), 3 Mg (1 at 3.16 and 2 at 3.25 Å) and 3 Zr (2 at 3.25 and 1 at 3.34 Å)"}, "lowest_mixture_of_other_formulas": [{"formula": "MgPt", "space_group": "P4/mmm", "share_of_atoms": 0.333, "formation_energy_eV_per_atom": -0.912, "structure_is_by_analogy": true}, {"formula": "ZrPt", "space_group": "Cmcm", "share_of_atoms": 0.333, "formation_energy_eV_per_atom": -1.207, "structure_is_from": "the Materials Project"}, {"formula": "Bi", "share_of_atoms": 0.333}], "energy_above_that_mixture_meV_per_atom": -57}, "notes_on_the_results": {"notes": ["The states at the Fermi level are averaged over about 0.1 eV. Its bands overlap so little that this average may be what gives it most of them, so they and the Sommerfeld coefficient are only rough.", "The relaxed crystal is itself among the listed phases, one from OQMD.", "No moments survive from a start with parallel spins.", "Any gap is under 0.05 eV, as the valence and conduction bands touch or nearly do. They are at most 0.01 eV apart.", "With spin–orbit coupling it has no gap, as the valence and conduction bands touch. Without it there is none, as they touch.", "Its bands, in r²SCAN, touch or overlap only slightly, and that functional can close a real gap."]}, "run_times": {"relaxation_and_ground_state": ["The learned potential PET-MAD, first guess at the structure, which DFT may not use (12 atoms): 9 s on 4 vCPUs (AMD EPYC).", "r²SCAN single point, 5 runs (12 atoms): from 10 s (75 k-points, light settings) to 21 s (32 k-points, spin-polarised) on 4 vCPUs (AMD EPYC), summing to 84 s.", "r²SCAN relaxation (12 atoms, 75 k-points, 5 steps): 27 s on 4 vCPUs (AMD EPYC).", "r²SCAN single point with band energies, 4 runs (12 atoms, 75 k-points): from 17 s (bands at 17 k-points) to 39 s (bands at 62 k-points) on 4 vCPUs (AMD EPYC), summing to 94 s.", "r²SCAN single point with band energies (12 atoms, 75 k-points, bands at 281 k-points): 38 s on 16 vCPUs (AMD EPYC).", "r²SCAN single point with density of states (12 atoms, 75 k-points, 600-point k-mesh for the density of states): 43 s on 4 vCPUs (AMD EPYC).", "r²SCAN+SOC single point with density of states (12 atoms, 75 k-points, 600-point k-mesh for the density of states): 1.9 min on 16 vCPUs (AMD EPYC).", "r²SCAN+SOC single point with band energies, 2 runs (12 atoms, 75 k-points): 22 s (bands at 12 k-points) and 2.5 min (with a search for the band edges over many further k-points) on 16 vCPUs (AMD EPYC).", "Together these used 1.7 vCPU-hours."]}}